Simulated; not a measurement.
{"formula": "BaAu2Zn2", "space_group": "P4/nmm", "property": "electric field gradients and quadrupole couplings", "method": {"name": "r²SCAN", "program": "dft", "known_error": "These runs use's own PAW data, which differ from the ground state's."}, "notes": ["The gradients are for atoms at rest. Vzz is the tensor's principal value of largest size. A coupling is the size of eQVzz/h, for the isotope's tabulated quadrupole moment Q (Stone, IAEA, INDC(NDS)-0833, 2021). A site's number counts its element's sites in the structure's order.", "Spin–orbit coupling is left out, which can move the gradients at and beside Au. In our tests it moved some heavy elements' by next to nothing, and Bi's in Bi₂Se₃ by over half."], "caution": "Some of these results are doubtful; see the notes after them.", "structure": {"origin_choice": 2, "cell": {"a": 4.755, "c": 10.03}, "sites": [["Ba", "2c", 0.25, 0.25, 0.2456], ["Au", "2a", 0.75, 0.25, 0], ["Au", "2c", 0.25, 0.25, 0.6193], ["Zn", "2b", 0.75, 0.25, 0.5], ["Zn", "2c", 0.25, 0.25, 0.8834]], "relaxed_in": "r²SCAN", "starting_structure": "a calculated one from the Open Quantum Materials Database"}, "values": {"sites": {"Ba": {"Vzz_1e21_V_per_m2": -1.89, "asymmetry": 0.0, "isotope": "137Ba", "quadrupole_coupling_size_MHz": 10.8, "highest_NQR_line_MHz": 5.39}, "Au1": {"Vzz_1e21_V_per_m2": 23.2, "asymmetry": 0.0, "Vzz_axis": "along c", "isotope": "197Au", "quadrupole_coupling_size_MHz": 307, "highest_NQR_line_MHz": 154}, "Au2": {"Vzz_1e21_V_per_m2": -5.59, "asymmetry": 0.0, "Vzz_axis": "along c (towards a neighbouring Zn)", "isotope": "197Au", "quadrupole_coupling_size_MHz": 74.0, "highest_NQR_line_MHz": 37.0}, "Zn1": {"Vzz_1e21_V_per_m2": 4.48, "asymmetry": 0.0, "isotope": "67Zn", "quadrupole_coupling_size_MHz": 13.2, "highest_NQR_line_MHz": 3.97}, "Zn2": {"Vzz_1e21_V_per_m2": -1.21, "asymmetry": 0.0, "isotope": "67Zn", "quadrupole_coupling_size_MHz": 3.58, "highest_NQR_line_MHz": 1.07}}}, "ground_state": {"method": "r²SCAN", "program": "dft", "energy_above_hull_meV_per_atom": 14, "magnetic_order": "none"}, "notes_on_the_results": {"notes": ["At Au2, a coarser mesh of k-points changes the gradient by 6%.", "By Löwdin's projections in the DFT code, Au1's d orbitals hold 9.77 electrons, and dxy + dx²−y² − (dxz + dyz)/2 − dz² is 0.00, with z along the axis of Vzz; Au2's d orbitals hold 9.76 electrons, and dxy + dx²−y² − (dxz + dyz)/2 − dz² is −0.01, with z along the axis of Vzz. These counts move charge from anions to cations, so they compare only between sites with like neighbours, and to about 0.03 electron. A positive imbalance makes Vzz more positive, but uneven p orbitals, which aren't counted, often outweigh it.", "The gradient at Au1 and Au2 is less sure than the known error says. Those of linear gold(I) were 11 to 38% too small, and those of square-planar gold(III) up to 1.9 mm/s off, most of all where the measured one is near zero.", "At Ba, Zn1 and Zn2, a coarser mesh of k-points may change the gradient by up to a quarter, or by 0.04 × 10²¹ V/m² where it is small."]}, "run_times": {"this_property": ["r²SCAN single point with electric field gradients (10 atoms, 1,728 k-points): 2.8 min on 4 vCPUs (Intel Xeon).", "r²SCAN single point with electric field gradients on a coarser k-mesh as a check (10 atoms, 800 k-points): 61 s on 4 vCPUs (Intel Xeon).", "r²SCAN single point (10 atoms, 384 k-points): 30 s on 4 vCPUs (AMD EPYC).", "Together these used 17 vCPU-minutes."]}}